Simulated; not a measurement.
{"material": "amorphous SiO₂/largely crystalline HfO₂ with an oxide layer of 50% B and 50% Bi", "family": "dipole layers between amorphous silica and largely crystalline hafnia", "design": {"dopant": "Bi", "codopant": "B", "share": 50}, "added_cations_1e14_per_cm2": {"B": 3.63, "Bi": 3.63}, "method": "Learned potentials made this structure. NEP89 quenched the two films, and PET-MAD relaxed them, and then, with every mass set to 25 u, melted the middle of the stack at 5000 K, held it at 3200 K for 4.5 ps, cooled it to 1400 K in 9 ps and then to 100 K, and relaxed it. r²SCAN at 500 eV (PAW, Γ point, dipole correction) then relaxed it for up to 12 steps, towards 0.12 eV/Å. Atoms tagged 0 stayed where the potentials put them, and those tagged 2 moved as one body. The undoped stacks' and crystalline oxides' values were calculated beforehand in the DFT code, with the same PAW files. A threshold shift is the vacuum step of a blank, which is the same stack with a layer of HfO₂, less this stack's.", "check_against_measurements": "This method missed its check: for six elements, differences between mean shifts were 0.32 V off, where 0.25 was allowed and predicting no change gives 0.44. That supports a large change's direction, and not its size. The other quantities are unchecked. No measured shift was compared for B. No measured shift was compared for Bi.", "limits": "There is no silicon channel, gate metal or fixed charge, and the layer was put at the interface by hand. The potentials have no explicit long-range electrostatics. PET-MAD's energies favour large dipoles more than r²SCAN's do, so it probably exaggerates differences between layers. The slab's free faces can set its gap. The melt's height is fixed by an assumed volume for each oxide, which the added thickness mostly repeats.", "note": "This is one small glass. Its step scatters from glass to glass by 0.6 to 1.2 V, depending on the layer, so only the mean of many is a prediction. A state's shares are as the DFT code divides it among the atoms, and another division would give other shares.", "zero_of_the_shifts": "The blank only adds HfO₂ to HfO₂, which should shift nothing, yet its vacuum step lies 0.26 ± 0.05 V from that of the stack with no layer, for an unknown cause. So the zero of these shifts is unsure by about that much, and those from the blank were mostly more negative than the measured ones.", "threshold_shift_of_all_cells_V": {"mean": -0.601, "standard_error": 0.066, "cells": 128, "mean_from_the_stack_with_no_layer": -0.336}, "r2SCAN": {"vacuum_step_hafnia_less_silica_eV": -1.412, "slab_gap_eV": 4.107, "highest_filled_state_shares": {"Si": 0.01, "O": 0.95, "Hf": 0.02, "B": 0.01, "Bi": 0.01}, "lowest_empty_state_shares": {"Si": 0.02, "O": 0.45, "Hf": 0.1, "B": 0.01, "Bi": 0.43}, "threshold_shift_V": -0.214, "largest_force_left_eV_per_angstrom": 0.266, "dopants": {"B": {"effective_coordination_number": 2.98, "oxygen_bond_angstrom": 1.372, "share_of_its_oxygens_on_Si": 0.2, "share_of_its_oxygens_on_Hf": 0.5}, "Bi": {"effective_coordination_number": 3.26, "oxygen_bond_angstrom": 2.128, "share_of_its_oxygens_on_Si": 0.58, "share_of_its_oxygens_on_Hf": 0.33}}, "Si_O_Si_bridges": 43, "oxygens_on_one_Si": 10, "O_O_bonds": 0}, "structure_from_the_learned_potentials": {"cell_angstrom": [10.5, 10.5, 29.0], "elements": "Si Si O O Si O O Si O Si Si Si O O O O Si Si O O O O Si O O O O O Si O Si O O O O O Si O Si O Si O O O O O O O O O Si O Si Si Si Si O Si O O O O O Si Si O O O O O O Si O O O O O O Hf O O O O O Hf O O Hf O Hf O O Hf O O O Hf Hf O Hf Hf O O Hf O O O O Hf Hf O Hf Hf Hf O O O O Hf O O O O O O O Hf O Hf Hf O O Hf O O O O Hf Hf Hf O Hf O O O B O Bi O Bi O Bi O O B O O O O Bi O B B O", "tags": "10011110111001011101001010100101101010011100011111101000111000010011101011221221211222222111112112122221121222212121111222111111212221212121112211111111111111111111", "positions_angstrom": [[7.243, 4.614, 12.22], [10.06, 7.42, 6.213], [2.42, 7.739, 7.352], [3.734, 7.67, 9.467], [10.18, 0.204, 13.559], [0.522, 3.491, 9.247], [5.971, 6.296, 9.34], [6.4, 3.985, 6.76], [5.887, 10.324, 10.739], [0.61, 8.73, 11.279], [8.557, 2.024, 11.845], [7.18, 6.887, 5.907], [9.618, 8.591, 7.265], [5.5, 0.588, 13.232], [2.889, 2.609, 8.276], [0.761, 9.416, 9.807], [0.553, 3.776, 10.828], [7.215, 5.224, 9.308], [6.654, 5.325, 5.817], [8.455, 5.73, 12.202], [2.307, 5.9, 5.556], [6.117, 7.909, 5.176], [4.488, 6.318, 10.024], [0.992, 3.598, 6.75], [4.116, 4.679, 9.822], [8.722, 7.001, 5.347], [0.218, 5.342, 11.012], [6.251, 1.048, 8.324], [8.091, 9.01, 7.63], [6.213, 5.28, 13.255], [3.432, 8.661, 8.202], [2.172, 0.939, 10.483], [9.85, 9.782, 14.844], [0.709, 1.144, 8.197], [6.897, 4.325, 10.643], [4.889, 4.062, 7.329], [9.405, 6.252, 10.98], [2.571, 5.163, 8.03], [4.986, 8.916, 5.801], [3.262, 7.409, 13.883], [1.592, 0.17, 9.198], [5.356, 7.528, 15.468], [0.806, 8.001, 5.309], [0.138, 6.085, 6.974], [6.625, 2.439, 6.178], [6.512, 8.586, 12.751], [7.872, 1.459, 10.477], [9.788, 7.791, 11.213], [9.923, 2.81, 11.492], [8.59, 6.035, 9.589], [3.346, 7.736, 12.314], [2.778, 10.134, 8.194], [3.8, 8.029, 15.305], [1.266, 2.675, 8.085], [3.678, 4.028, 8.396], [6.469, 0.862, 6.699], [4.247, 6.557, 11.606], [5.538, 9.777, 12.26], [7.645, 3.098, 12.7], [7.447, 4.266, 7.959], [7.717, 10.283, 6.643], [4.834, 8.659, 7.408], [3.55, 8.438, 5.115], [6.973, 0.368, 9.663], [1.484, 5.181, 6.804], [7.299, 7.582, 7.393], [2.005, 3.595, 11.454], [7.855, 9.6, 9.126], [8.822, 0.799, 12.874], [5.354, 0.035, 5.774], [1.871, 7.802, 11.657], [2.321, 7.546, 5.737], [2.314, 9.627, 18.302], [7.824, 4.307, 20.048], [3.663, 4.317, 23.834], [6.108, 7.812, 23.882], [7.82, 0.794, 20.194], [6.428, 6.06, 22.07], [7.545, 0.812, 22.35], [7.791, 6.345, 18.316], [3.707, 6.057, 21.874], [0.115, 8.495, 16.702], [2.599, 7.838, 20.134], [8.962, 9.559, 21.873], [7.546, 4.311, 22.356], [8.916, 7.812, 23.831], [3.662, 0.813, 23.825], [2.297, 7.809, 22.352], [6.104, 0.807, 23.875], [1.365, 4.217, 18.485], [5.246, 9.429, 18.212], [7.687, 2.388, 18.158], [9.162, 9.478, 19.818], [5.086, 0.982, 19.609], [8.91, 0.814, 23.826], [6.327, 0.902, 16.39], [1.512, 7.774, 17.952], [10.21, 6.06, 23.459], [10.339, 7.841, 19.458], [2.297, 4.311, 22.356], [4.962, 9.558, 23.453], [6.427, 2.562, 22.068], [1.182, 9.56, 22.072], [6.63, 4.626, 18.206], [0.017, 2.624, 18.23], [6.107, 4.307, 23.885], [1.779, 4.136, 16.51], [8.956, 2.565, 21.874], [4.959, 6.058, 23.461], [2.294, 0.812, 22.354], [3.706, 2.568, 21.875], [9.244, 6.079, 19.691], [7.548, 7.809, 22.355], [3.882, 2.556, 19.843], [1.178, 6.059, 22.064], [10.326, 0.613, 19.725], [2.777, 1.791, 13.395], [7.83, 7.837, 20.306], [9.116, 2.603, 19.696], [8.914, 4.317, 23.831], [3.71, 9.557, 21.869], [1.177, 2.56, 22.064], [2.576, 0.786, 20.251], [5.08, 7.81, 20.18], [2.612, 4.261, 20.255], [10.353, 4.394, 19.97], [1.281, 0.943, 18.383], [7.865, 9.446, 18.267], [10.209, 9.559, 23.461], [3.91, 6.06, 19.748], [0.858, 7.808, 23.881], [0.853, 0.812, 23.883], [4.959, 2.56, 23.46], [5.298, 6.222, 18.205], [0.857, 4.308, 23.882], [6.044, 3.768, 16.492], [3.666, 7.811, 23.824], [3.804, 9.531, 19.735], [10.208, 2.56, 23.458], [6.435, 7.844, 18.726], [2.642, 2.478, 18.28], [6.608, 0.549, 18.37], [6.433, 9.558, 22.062], [8.956, 6.062, 21.873], [10.367, 5.696, 17.726], [9.711, 5.069, 16.669], [4.025, 9.198, 12.094], [3.494, 2.203, 11.447], [5.097, 4.116, 19.513], [4.503, 1.013, 15.065], [0.404, 0.345, 16.703], [6.926, 7.103, 14.182], [1.482, 3.628, 14.239], [10.298, 4.838, 15.436], [10.477, 9.695, 16.101], [0.522, 1.494, 14.038], [2.392, 5.983, 18.464], [2.842, 7.572, 16.491], [3.739, 9.651, 15.214], [7.684, 2.672, 15.917], [8.48, 4.528, 16.857], [1.049, 4.216, 15.411], [1.587, 2.329, 13.875], [0.434, 9.839, 12.43]]}, "structure_after_r2SCAN": {"cell_angstrom": [10.5, 10.5, 29.0], "elements": "Si Si O O Si O O Si O Si Si Si O O O O Si Si O O O O Si O O O O O Si O Si O O O O O Si O Si O Si O O O O O O O O O Si O Si Si Si Si O Si O O O O O Si Si O O O O O O Si O O O O O O Hf O O O O O Hf O O Hf O Hf O O Hf O O O Hf Hf O Hf Hf O O Hf O O O O Hf Hf O Hf Hf Hf O O O O Hf O O O O O O O Hf O Hf Hf O O Hf O O O O Hf Hf Hf O Hf O O O B O Bi O Bi O Bi O O B O O O O Bi O B B O", "tags": "10011110111001011101001010100101101010011100011111101000111000010011101011221221211222222111112112122221121222212121111222111111212221212121112211111111111111111111", "positions_angstrom": [[7.27, 4.556, 12.235], [10.06, 7.42, 6.213], [2.42, 7.739, 7.352], [3.768, 7.655, 9.445], [10.076, -0.1, 13.5], [0.513, 3.489, 9.241], [6.031, 6.283, 9.324], [6.4, 3.985, 6.76], [5.872, 10.308, 10.744], [0.648, 8.623, 11.195], [8.611, 1.938, 11.817], [7.18, 6.887, 5.907], [9.618, 8.591, 7.265], [5.353, 0.547, 13.222], [2.889, 2.609, 8.276], [0.788, 9.327, 9.731], [0.599, 3.684, 10.84], [7.24, 5.18, 9.324], [6.654, 5.325, 5.817], [8.438, 5.718, 12.21], [2.307, 5.9, 5.556], [6.117, 7.909, 5.176], [4.542, 6.305, 9.982], [0.992, 3.598, 6.75], [4.157, 4.681, 9.796], [8.722, 7.001, 5.347], [0.204, 5.216, 11.118], [6.251, 1.048, 8.324], [8.091, 9.01, 7.63], [6.242, 5.199, 13.284], [3.432, 8.661, 8.202], [2.128, 0.888, 10.466], [9.6, 9.275, 14.555], [0.709, 1.144, 8.197], [6.901, 4.285, 10.659], [4.889, 4.062, 7.329], [9.429, 6.162, 10.994], [2.571, 5.163, 8.03], [4.986, 8.916, 5.801], [3.337, 7.206, 13.805], [1.569, 0.137, 9.173], [5.353, 7.324, 15.543], [0.806, 8.001, 5.309], [0.138, 6.085, 6.974], [6.625, 2.439, 6.178], [6.462, 8.562, 12.773], [7.877, 1.43, 10.458], [9.824, 7.701, 11.152], [10.031, 2.611, 11.458], [8.643, 5.93, 9.596], [3.374, 7.644, 12.265], [2.778, 10.134, 8.194], [3.766, 7.753, 15.286], [1.266, 2.675, 8.085], [3.678, 4.028, 8.396], [6.469, 0.862, 6.699], [4.345, 6.534, 11.562], [5.486, 9.738, 12.252], [7.749, 3.047, 12.681], [7.447, 4.266, 7.959], [7.717, 10.283, 6.643], [4.834, 8.659, 7.408], [3.55, 8.438, 5.115], [6.956, 0.347, 9.662], [1.484, 5.181, 6.804], [7.299, 7.582, 7.393], [2.104, 3.552, 11.338], [7.842, 9.585, 9.126], [8.799, 0.679, 12.833], [5.354, 0.035, 5.774], [1.9, 7.692, 11.599], [2.321, 7.546, 5.737], [1.916, 8.952, 18.029], [7.49, 3.671, 19.715], [3.338, 3.631, 23.481], [5.783, 7.126, 23.528], [7.468, 0.094, 19.852], [6.103, 5.374, 21.716], [7.22, 0.126, 21.996], [7.474, 5.684, 17.909], [3.382, 5.37, 21.52], [-0.079, 7.683, 16.159], [2.267, 7.108, 19.77], [8.637, 8.873, 21.519], [7.22, 3.625, 22.002], [8.591, 7.126, 23.477], [3.337, 0.126, 23.471], [1.971, 7.123, 21.998], [5.778, 0.121, 23.521], [1.015, 3.53, 18.13], [4.902, 8.804, 17.905], [7.363, 1.728, 17.881], [8.82, 8.823, 19.46], [4.741, 0.318, 19.288], [8.584, 0.128, 23.473], [6.089, 0.293, 16.11], [1.211, 7.057, 17.59], [9.885, 5.373, 23.105], [10.01, 7.225, 19.093], [1.972, 3.625, 22.002], [4.636, 8.871, 23.1], [6.102, 1.876, 21.714], [0.857, 8.874, 21.718], [6.338, 3.927, 17.859], [-0.31, 1.922, 17.938], [5.782, 3.621, 23.532], [1.218, 3.43, 16.124], [8.63, 1.879, 21.52], [4.634, 5.372, 23.108], [1.968, 0.126, 22.0], [3.381, 1.882, 21.522], [8.897, 5.455, 19.332], [7.223, 7.123, 22.002], [3.536, 1.879, 19.487], [0.852, 5.373, 21.711], [9.981, -0.012, 19.548], [2.561, 1.555, 13.282], [7.488, 7.16, 19.924], [8.799, 1.948, 19.377], [8.589, 3.631, 23.478], [3.384, 8.871, 21.516], [0.851, 1.874, 21.711], [2.234, 0.122, 19.912], [4.742, 7.115, 19.772], [2.277, 3.583, 19.895], [10.016, 3.756, 19.598], [0.904, 0.241, 18.164], [7.529, 8.772, 17.898], [9.884, 8.873, 23.107], [3.589, 5.363, 19.374], [0.533, 7.121, 23.528], [0.527, 0.126, 23.529], [4.633, 1.874, 23.107], [4.984, 5.492, 17.845], [0.532, 3.622, 23.528], [5.872, 3.081, 16.089], [3.34, 7.124, 23.47], [3.46, 8.84, 19.384], [9.882, 1.874, 23.105], [6.075, 7.165, 18.285], [2.291, 1.79, 17.913], [6.286, -0.122, 18.086], [6.107, 8.872, 21.708], [8.63, 5.376, 21.519], [10.083, 5.179, 17.435], [9.41, 4.554, 16.393], [3.984, 9.14, 12.068], [3.484, 2.072, 11.454], [4.78, 3.395, 19.125], [4.249, 0.78, 15.053], [-0.281, -0.516, 16.733], [6.939, 7.056, 14.164], [0.978, 3.291, 13.807], [9.902, 4.551, 15.099], [10.102, 8.955, 15.839], [0.477, 1.023, 14.253], [2.114, 5.258, 18.037], [2.784, 7.108, 16.364], [3.574, 9.364, 15.226], [7.563, 1.962, 15.654], [8.337, 3.78, 16.686], [0.563, 3.79, 15.02], [1.343, 1.981, 13.75], [0.445, 9.761, 12.31]]}, "run_times": ["melt and quench of 2 cells with the learned potential PET-MAD, 64 runs (164 atoms): 2,165 to 8,249 s each on 4 vCPUs (AMD EPYC, Intel Xeon).", "r²SCAN relaxation, 128 runs (164 atoms): 113 to 926 s each on 16 vCPUs (AMD EPYC, Intel Xeon).", "HSE06 single point, 4 runs (164 atoms): 850 to 1,168 s each on 16 vCPUs (Intel Xeon)."]}